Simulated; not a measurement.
{"formula": "YIrH6", "space_group": "R-3m", "property": "effective masses", "method": {"name": "r²SCAN without spin–orbit coupling or phonons, as the bare bands' conductivity masses, averaged over each edge's carriers at 300 K", "program": "The DFT code and BoltzTraP2 26.3.1", "known_error": "We have no test on the edges of a gap that may lie between d levels, whose masses depend strongly on the functional."}, "notes": ["A carrier's mass is the harmonic mean over directions.", "The distance to the next band is the least at one k-point, among the states within 0.1 eV of the edge.", "Spin–orbit coupling on its heavy atoms can change the masses markedly.", "Spin–orbit coupling splits a degenerate valence top, and can make the holes' density-of-states mass lighter.", "Coordinates of k are in the reciprocal axes of the conventional cell.", "The remaining notes are on the crystal's structure and ground state.", "The gap in r²SCAN is typically 20 to 30% too narrow, by our tests.", "With spin–orbit coupling a gap in r²SCAN is usually too narrow, so it needn't be nearer the real one than the gap without."], "values": {"electron_mass_mₑ": 0.71, "electron_masses_by_direction_mₑ": {"in the ab plane": 0.64, "along c": 0.92}, "electron_density_of_states_mass_mₑ": 3.5, "effective_density_of_conduction_states_at_300_K_per_cm3": 1.7e+20, "conduction_bottom_at": "near k = (0, 0.35, 0.49)", "distance_to_the_next_conduction_band_eV": 1.14, "hole_mass_mₑ": 0.37, "hole_masses_by_direction_mₑ": {"in the ab plane": 0.4, "along c": 0.32}, "hole_density_of_states_mass_mₑ": 0.71, "effective_density_of_valence_states_at_300_K_per_cm3": 1.5e+19, "valence_top_at": "Γ", "distance_to_the_next_valence_band_eV": 0.0}, "structure": {"cell": {"a": 4.45, "c": 11.692}, "sites": [["Y", "3a", 0, 0, 0], ["Ir", "3b", 0, 0, 0.5], ["H", "18h", 0.1563, 0.8437, 0.2452]], "relaxed_in": "r²SCAN", "starting_structure": "a calculated one, made by putting other elements into a structure from the Materials Project or the Crystallography Open Database and relaxing it with the learned potential PET-OMat"}, "ground_state": {"method": "r²SCAN", "program": "dft", "energy_above_hull_meV_per_atom": 0, "magnetic_order": "none"}, "notes_on_the_results": {"notes": ["Two bands meet at the valence top, to within 5 meV."]}, "run_times": {"this_property": ["r²SCAN single point with band energies, 6 runs (8 atoms, 5×5×5 k-mesh): from 3 s (bands at 1 k-point) to 9 s (bands at 320 k-points) on 4 vCPUs (Intel Xeon), summing to 38 s.", "BoltzTraP2, band interpolation and Boltzmann transport (8 atoms, 3 bands, 551 irreducible k-points): 12 s on 4 vCPUs (AMD EPYC).", "Together these used 3.3 vCPU-minutes."]}}